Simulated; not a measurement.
{"formula": "La2MgNiO6", "space_group": "R-3", "property": "point defect", "of": {"defect": "Ni vacancy"}, "method": {"name": "r²SCAN supercell at one k-point, searched from several starting structures in PBEsol, corrected for its size, and set against HSE06's band edges", "program": "VASP 6.6.1, with our DFT code for the band edges and the permittivity, and pydefect 0.10.1 for the correction"}, "notes": ["Charges from +2 to −4 were calculated, in a supercell of 80 atoms whose images lie 10.8 Å apart. There, at one mean-value k-point, away from Γ, VASP relaxed 52 defect structures with PBEsol, and then, with r²SCAN, the best at each charge that the defect held. A relaxation stops, often at its first step in the second functional, once it is predicted to gain under 4 meV more in the first or 8 meV in the second, and that gain is counted. One that runs out of steps may have up to 50 meV left. The size correction (after Kumagai and Oba) uses a static permittivity of 22 to 27 by axis.", "At a charge of −2 or above, the vacancy's holes can bond the anions around it in many ways. So further starting structures brought those anions together, or moved one towards the empty site. The most promising new structures, if any, were also relaxed in r²SCAN, and count where it finds them clearly lower. A still lower one isn't ruled out.", "O₂ is taken as no richer than at 1000 K and 1 bar, and all else is at 0 K.", "The remaining notes are on the crystal's structure and ground state.", "The gap in r²SCAN is typically 20 to 30% too narrow, by our tests."], "caution": "Some of these results are doubtful; see the notes after them.", "structure": {"cell": {"a": 5.474, "c": 13.174}, "sites": [["La", "6c", 0, 0, 0.2508], ["Mg", "3a", 0, 0, 0], ["Ni", "3b", 0, 0, 0.5], ["O", "18f", 0.0152, 0.4572, 0.2475]], "relaxed_in": "r²SCAN", "starting_structure": "a calculated one from the Materials Project"}, "values": {"host_band_gap_eV": 2.67, "stable_charges": [2, 1, 0, -2, -3, -4], "further_charges_may_be_stable": true, "transition_levels": [{"charges": "+2/+1", "above_valence_band_eV": 0.83, "below_conduction_band_eV": 1.85}, {"charges": "+1/0", "above_valence_band_eV": 0.88, "below_conduction_band_eV": 1.8}, {"charges": "0/-2", "above_valence_band_eV": 1.36, "below_conduction_band_eV": 1.31}, {"charges": "-2/-3", "above_valence_band_eV": 1.41, "below_conduction_band_eV": 1.26}, {"charges": "-3/-4", "above_valence_band_eV": 1.56, "below_conduction_band_eV": 1.11}], "formation_energy_with_fermi_level_at_valence_band_top_eV": {"+2": 4.98, "+1": 5.81, "0": 6.68, "-1": 8.1, "-2": 9.41, "-3": 10.82, "-4": 12.38}, "formation_energy_with_fermi_level_in_mid_gap_eV": 6.68, "growth_for_these_energies": {"favours_the_defect": "most", "chemical_potentials_from_elements_at_0_K_eV": {"Ni": -1.7}, "in_equilibrium_with": ["O₂ gas at 1000 K and 1 bar", "solid MgO from the Materials Project", "solid La₂O₃ from the Materials Project"]}, "opposite_growth": {"chemical_potentials_from_elements_at_0_K_eV": {"Ni": -1.25}, "in_equilibrium_with": ["solid MgO from the Materials Project", "solid LaNiO₃ from the Materials Project", "solid La₂O₃ from the Materials Project"], "adds_to_formation_energy_eV": 0.45}, "unpaired_electrons": {"+2": 4, "+1": 3, "0": 0, "-2": 0, "-3": 1, "-4": 0}, "capture_of_a_carrier": {"charge_before": -1, "captures": "electron", "zero_phonon_line_eV": 1.36, "relaxation_energy_eV": 0.58, "mean_phonon_energy_meV": 44, "huang_rhys_factor": 13.1, "classical_barrier_to_nonradiative_capture_eV": 0.26, "emission_peak_if_radiative_eV": 0.78, "emission_width_at_300_K_eV": 0.45}}, "ground_state": {"method": "r²SCAN", "program": "our DFT code", "energy_above_hull_meV_per_atom": 0, "magnetic_order": "none"}, "notes_on_the_results": {"notes": ["Aligned by the mean electrostatic potential, HSE06's valence-band top lies 0.65 eV below r²SCAN's, and its conduction-band bottom 0.47 eV above r²SCAN's, whose gap is 1.55 eV with the supercell's settings. Unless it is said below, a deep level stays put while those edges move, so its depth changes by that edge's shift.", "The level (0/−2) takes more than one electron at once, but there the charge −1 lies 0.05 eV higher, so near that a negative U isn't shown.", "At a charge of −4, its 6 nearest O (at first 1.87 Å away) move about 0.2 Å outwards. At a charge of −3, with one unpaired electron and 62% of the atoms' spin on six O, its 6 nearest O (at first 1.87 Å away) move about 0.15 Å outwards. At a charge of −2, its 6 nearest O (at first 1.87 Å away) move by up to 0.3 Å outwards and 0.2 Å inwards, and two O have formed a bond of 1.50 Å. At a charge of 0, one O atom nearby moves 1.4 Å towards the site, and then has 2 O at 1.47 Å. At a charge of +1, with three unpaired electrons and 66% of the atoms' spin on four O, its 6 nearest O (at first 1.87 Å away) move by up to 0.2 Å outwards and 0.3 Å inwards, and two O have formed a bond of 1.44 Å.", "At a charge of −1 the defect can capture an electron from the conduction-band bottom, which frees 1.36 eV. The atoms then move, by 2.3 amu^½ Å in mass-weighted distance, and give 0.58 eV to phonons, so the emission peaks at 0.78 eV. Of that relaxation, 0.24 eV is the correction for the cell's size, mostly for the ions' polarisation beyond it. The motion and its forces are only those within the cell. By the forces that set off that motion, the phonons' mean energy is 44 meV, and so the Huang–Rhys factor is 13. That makes the band 0.38 eV wide at half its height in the cold, and 0.45 eV at 300 K. The two states' parabolas cross 0.26 eV up, which is the classical barrier to capture without light. Any error in HSE06's gap passes into these energies. This capture is at the level (−1/−2), 1.31 eV above the valence-band top and 1.36 eV below the conduction-band bottom. That isn't among the levels above, since the state at a charge of −1 misses being stable by 0.05 eV where it comes nearest. In that state, with one unpaired electron and 44% of the atoms' spin on one O, its 6 nearest O (at first 1.87 Å away) move by up to 0.2 Å outwards and 0.2 Å inwards, and two O have formed a bond of 1.48 Å. Stiff modes rule the phonons' mean energy, so the Huang–Rhys factor is a lower bound. The electron is taken from its band's edge, though by this method it first traps itself in this crystal, by 0.24 eV, which would lower the zero-phonon line by as much. In our tests in GaN, this method's emission peaks were 0.15 to 0.9 eV too low.", "With the Fermi level at the conduction-band bottom, Mg on Ni's site and a distant vacancy of Mg together cost 2.8 eV less, so there this vacancy may turn into such a pair.", "The size correction reaches 2.0 eV, so the energy at a charge of −4 is less sure. The charges +1 and −3 are stable by 0.07 eV at most, which is within this method's error, so they may not all be stable. Its structure at a charge of +2 isn't described here, and may differ by bonds that are broken or made. Each charge's spin was chosen at a k-point that splits degenerate levels, and in PBEsol unless another came close there, so a higher one may be the true one. Only the nearest neighbours are listed, so longer bonds may be left out. The host's Ni may turn high-spin beside a defect, which wasn't sought, so lower states may have been missed. In such a compound of Ni, HSE06's gap may be too wide as well as too narrow, and the levels' depths err with it. The edges' error also passes into the formation energies of charged states, and of those with a shallow or localised carrier."], "on_the_method": {"known_error": "This sort of defect wasn't checked systematically, but donors' levels deeper than 0.1 eV were 0.4 eV from measured ones on average, and anion vacancies' 0.6 eV; formation energies were 0.5 eV off for Schottky and Frenkel pairs, nearly all in halides, and a like calculation of neutral oxygen vacancies was 0.8 eV off."}}, "run_times": {"this_property": ["Our DFT code, r²SCAN single point (10 atoms, 98 k-points): 15 s on 4 vCPUs (Intel Xeon).", "Our DFT code, HSE06 single point with band energies (10 atoms, 98 k-points, bands at 1 k-point): 42 s on 16 vCPUs (Intel Xeon).", "Our DFT code, r²SCAN single point with band energies (10 atoms, 162 k-points, bands at 4 k-points): 8 s on 4 vCPUs (Intel Xeon).", "Our DFT code, r²SCAN DFPT Γ-point phonons, permittivity and Born charges with their ground state (10 atoms, 5×5×5 k-mesh, further k-points of its own for the field's response): 14 s on 16 vCPUs (AMD EPYC).", "pydefect, finite-size charge corrections, 55 runs: 2 to 7 s each on 4 vCPUs, summing to 2.4 min.", "Its runs, timed or not, include those on the perfect crystal, and any on an element, but not those behind its hull of competing phases."]}}